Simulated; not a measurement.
{"formula": "La3AsO3", "space_group": "R-3", "property": "Bader charges", "method": {"name": "r²SCAN, with Bader's analysis of the density", "program": "our DFT code", "known_error": "In our tests on over 100 crystals, our DFT code's and VASP's mean charges of an element differed by 0.01 e in the median, and by about 0.3 e at most, in perchlorates, where our DFT code's match a calculation with all the electrons."}, "notes": ["A Bader charge is not an oxidation state: in a salt it's usually smaller, and in an alloy it also counts how the atoms share the space.", "Our own script averages the atoms' charges, and gives any maximum of the density on a bond between two like atoms of a non-metal or metalloid to those atoms."], "caution": "The crystal's structure or ground state is in some doubt; see the notes after the results.", "structure": {"cell": {"a": 7.06, "c": 21.808}, "sites": [["La", "18f", 0.0031, 0.3577, 0.4031], ["As", "6c", 0, 0, 0.1665], ["O", "18f", 0.0089, 0.3212, 0.6251]], "relaxed_in": "r²SCAN", "starting_structure": "a calculated one from the Alexandria database"}, "values": {"mean_charges_e": {"La": 1.96, "As": -1.72, "O": -1.38}, "mean_basin_volumes_Å3": {"La": 22.2, "As": 39.2, "O": 16.4}}, "ground_state": {"method": "r²SCAN", "program": "our DFT code", "energy_above_hull_meV_per_atom": 83, "magnetic_order": "none"}, "notes_on_the_results": {"notes": ["The remaining notes are on the crystal's structure and ground state.", "Another structure of this formula, one built by analogy with a form of La₃SbO₃, in space group C2/m, lies 57 meV per atom below the crystal.", "At its size, the gap in r²SCAN is typically 20 to 40% too narrow, by our tests, and can be under half the real one."]}, "run_times": {"this_property": ["Our DFT code, r²SCAN single point with Bader charges (14 atoms, 162 k-points): 23 s on 4 vCPUs (AMD EPYC)."]}}